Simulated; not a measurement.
{"material": "amorphous SiO₂/largely crystalline HfO₂ with an oxide layer of 75% Li and 25% Eu", "family": "dipole layers between amorphous silica and largely crystalline hafnia", "design": {"dopant": "Li", "codopant": "Eu", "share": 25}, "added_cations_1e14_per_cm2": {"Eu": 1.81, "Li": 5.44}, "method": "Learned potentials made this structure. NEP89 quenched the two films, and PET-MAD relaxed them, and then, with every mass set to 25 u, melted the middle of the stack at 5000 K, held it at 3200 K for 4.5 ps, cooled it to 1400 K in 9 ps and then to 100 K, and relaxed it. r²SCAN in VASP at 420 eV (PAW, Γ point, dipole correction) then relaxed it for up to 12 steps, towards 0.12 eV/Å. Atoms tagged 0 stayed where the potentials put them, and those tagged 2 moved as one body. A threshold shift is the vacuum step of a blank, which is the same stack with a layer of HfO₂, less this stack's. The learned potential is poor for open 4f shells, so it melted Y in place of Eu, and only the DFT relaxation tells the two apart. There Eu is trivalent, with its 4f electrons held in the core, so their levels are left out of the gap. Our DFT code has no PAW file of Eu, Gd or Yb with 4f in the core, so VASP calculated these cells. The undoped ones are our DFT code's.", "check_against_measurements": "This method missed its check: for six elements, differences between mean shifts were 0.32 V off, where 0.25 was allowed and predicting no change gives 0.44. That supports a large change's direction, and not its size. The other quantities are unchecked. No measured shift was compared for Eu. No measured shift was compared for Li.", "limits": "There is no silicon channel, gate metal or fixed charge, and the layer was put at the interface by hand. The potentials have no explicit long-range electrostatics. PET-MAD's energies favour large dipoles more than r²SCAN's do, so it probably exaggerates differences between layers. The slab's free faces can set its gap. The melt's height is fixed by an assumed volume for each oxide, which the added thickness mostly repeats.", "note": "This is one small glass. Its step scatters from glass to glass by 0.6 to 1.2 V, depending on the layer, so only the mean of many is a prediction. A state's shares are of its weight inside VASP's PAW spheres, and another division would give other shares.", "zero_of_the_shifts": "The blank only adds HfO₂ to HfO₂, which should shift nothing, yet its vacuum step lies 0.26 ± 0.05 V from that of the stack with no layer, for an unknown cause. So the zero of these shifts is unsure by about that much, and those from the blank were mostly more negative than the measured ones.", "threshold_shift_of_all_cells_V": {"mean": -0.708, "standard_error": 0.075, "cells": 128, "mean_from_the_stack_with_no_layer": -0.443}, "r2SCAN": {"vacuum_step_hafnia_less_silica_eV": -0.126, "slab_gap_eV": 4.407, "highest_filled_state_shares": {"O": 0.94, "Si": 0.0, "Hf": 0.06, "Eu": 0.0, "Li": 0.0}, "lowest_empty_state_shares": {"O": 0.14, "Si": 0.0, "Hf": 0.85, "Eu": 0.0, "Li": 0.0}, "threshold_shift_V": -1.798, "largest_force_left_eV_per_angstrom": 0.101, "dopants": {"Eu": {"effective_coordination_number": 4.49, "oxygen_bond_angstrom": 2.246, "share_of_its_oxygens_on_Si": 0.9, "share_of_its_oxygens_on_Hf": 0.3}, "Li": {"effective_coordination_number": 3.42, "oxygen_bond_angstrom": 2.016, "share_of_its_oxygens_on_Si": 0.64, "share_of_its_oxygens_on_Hf": 0.59}}, "Si_O_Si_bridges": 40, "oxygens_on_one_Si": 16, "O_O_bonds": 0}, "structure_from_the_learned_potentials": {"cell_angstrom": [10.5, 10.5, 28.0], "elements": "O O O O O Si O Si O O O O Si O Si O Si O Si O O O O Si O Si Si Si O Si O O O Si O Si Si O Si Si O O Si O O Si O Si O O O O O O O Si Si O O O O Si O O O O O O Si O O Si O O O O Hf O Hf Hf Hf Hf O O O O O O O Hf O O O O O O Hf O Hf Hf O O O O O O Hf O O O O Hf O Hf O O O Hf O Hf O O O O Hf O O O O O Hf Hf Hf O O Hf Hf O O Hf O Hf Hf Hf Eu Li Eu O Li O O O O Li Li Li O Li", "tags": "11101000101010011001111111101001000111111101001000110011101000000100001011211122222121222121112122121111212211212121222222112212221211111211211211111111111111", "positions_angstrom": [[4.076, 2.203, 10.042], [2.348, 7.86, 10.076], [6.764, 3.991, 13.713], [7.817, 4.798, 8.083], [8.254, 9.123, 10.3], [1.522, 1.25, 6.332], [5.402, 3.393, 7.826], [4.64, 0.647, 6.463], [1.535, 8.824, 12.557], [2.52, 8.545, 5.512], [4.226, 4.767, 9.856], [1.077, 5.396, 6.813], [4.406, 0.681, 9.549], [9.558, 6.74, 8.044], [8.636, 4.002, 6.926], [9.388, 0.89, 9.237], [6.222, 3.36, 15.141], [3.071, 0.876, 6.218], [10.462, 2.067, 8.685], [4.024, 9.501, 12.61], [0.038, 7.208, 11.374], [7.505, 6.658, 9.869], [3.758, 3.706, 12.25], [7.538, 7.841, 11.032], [0.627, 3.953, 12.31], [1.094, 8.317, 11.041], [5.477, 9.564, 11.921], [1.106, 8.886, 6.229], [1.012, 3.834, 15.19], [4.436, 5.568, 5.831], [0.708, 10.421, 5.769], [0.332, 2.745, 10.116], [4.964, 9.688, 5.829], [10.241, 6.297, 6.625], [1.336, 2.779, 5.726], [0.706, 5.439, 15.435], [4.55, 3.509, 10.921], [9.351, 0.353, 11.972], [2.604, 9.854, 13.32], [9.381, 10.276, 10.439], [1.904, 1.478, 15.923], [8.682, 3.616, 11.885], [2.011, 4.146, 6.359], [0.423, 9.673, 10.379], [1.316, 8.785, 7.856], [4.153, 4.334, 8.31], [9.643, 5.024, 9.997], [5.995, 3.208, 6.302], [0.04, 7.7, 5.846], [4.352, 5.691, 7.452], [6.62, 9.738, 13.035], [1.9, 6.34, 14.778], [7.597, 3.036, 6.196], [9.241, 5.176, 5.957], [3.089, 10.222, 9.421], [10.1, 3.899, 11.079], [7.144, 3.258, 12.304], [9.753, 3.099, 7.668], [9.863, 5.755, 14.575], [5.626, 4.54, 5.437], [3.855, 8.33, 7.751], [4.02, 8.399, 6.121], [4.667, 7.1, 5.385], [5.421, 1.825, 5.697], [1.115, 1.322, 7.877], [5.416, 0.103, 10.667], [2.792, 3.655, 7.712], [5.012, 0.698, 8.047], [2.661, 8.774, 8.773], [3.067, 4.83, 5.317], [4.537, 3.203, 15.121], [8.626, 5.834, 9.012], [2.532, 3.549, 17.908], [2.144, 0.876, 12.989], [2.274, 1.923, 22.682], [10.31, 0.308, 16.892], [4.264, 9.653, 18.583], [4.133, 5.86, 16.819], [7.523, 8.321, 22.255], [2.272, 5.735, 21.16], [0.523, 8.322, 22.258], [0.523, 3.071, 22.257], [7.524, 6.848, 20.867], [0.585, 8.349, 16.945], [0.522, 9.573, 20.673], [0.534, 5.708, 17.014], [0.524, 1.6, 20.867], [5.774, 7.176, 22.681], [0.524, 4.322, 20.674], [4.0, 4.845, 18.463], [9.271, 9.615, 22.628], [9.149, 5.776, 19.0], [2.198, 5.99, 19.08], [6.161, 5.592, 18.917], [9.272, 1.923, 22.681], [7.664, 2.373, 18.455], [4.024, 8.321, 22.258], [7.522, 1.598, 20.867], [7.852, 4.223, 18.126], [5.772, 5.734, 21.159], [8.037, 7.398, 12.472], [9.434, 1.943, 14.467], [6.882, 4.35, 16.286], [5.891, 8.123, 11.145], [2.273, 7.174, 22.683], [5.619, 8.236, 18.703], [5.772, 0.485, 21.157], [9.273, 7.174, 22.682], [2.529, 9.373, 14.863], [7.541, 10.188, 17.069], [4.021, 4.321, 20.676], [9.043, 9.041, 16.689], [7.522, 9.572, 20.671], [0.376, 6.981, 18.487], [4.021, 9.571, 20.674], [5.706, 0.448, 19.131], [2.27, 9.616, 22.631], [2.272, 0.486, 21.158], [0.523, 6.849, 20.868], [9.273, 0.486, 21.156], [5.773, 1.925, 22.682], [5.772, 4.366, 22.633], [9.248, 8.339, 18.697], [4.431, 0.552, 16.941], [7.523, 3.07, 22.258], [4.023, 1.599, 20.868], [9.024, 9.285, 14.604], [4.022, 6.847, 20.871], [7.521, 4.322, 20.674], [2.27, 4.366, 22.634], [6.45, 1.244, 17.456], [9.273, 5.735, 21.158], [7.363, 7.455, 18.734], [7.761, 7.365, 16.785], [5.182, 7.381, 14.785], [1.767, 10.04, 16.835], [3.604, 2.369, 16.736], [9.272, 4.364, 22.631], [3.224, 8.56, 17.214], [3.5, 7.323, 15.632], [5.773, 9.616, 22.63], [8.164, 0.539, 13.673], [10.429, 2.198, 16.146], [4.023, 3.07, 22.258], [9.986, 7.56, 13.446], [0.796, 4.07, 18.578], [2.265, 3.027, 13.515], [6.784, 1.839, 15.411], [5.33, 6.526, 10.025], [6.152, 3.698, 11.096], [7.025, 1.704, 12.548], [9.67, 3.485, 17.398], [5.074, 3.117, 17.886], [6.678, 7.969, 13.905], [6.158, 6.272, 16.087], [9.636, 3.98, 13.719], [2.358, 0.084, 18.699], [0.76, 0.847, 11.734]]}, "structure_after_r2SCAN": {"cell_angstrom": [10.5, 10.5, 28.0], "elements": "O O O O O Si O Si O O O O Si O Si O Si O Si O O O O Si O Si Si Si O Si O O O Si O Si Si O Si Si O O Si O O Si O Si O O O O O O O Si Si O O O O Si O O O O O O Si O O Si O O O O Hf O Hf Hf Hf Hf O O O O O O O Hf O O O O O O Hf O Hf Hf O O O O O O Hf O O O O Hf O Hf O O O Hf O Hf O O O O Hf O O O O O Hf Hf Hf O O Hf Hf O O Hf O Hf Hf Hf Eu Li Eu O Li O O O O Li Li Li O Li", "tags": "11101000101010011001111111101001000111111101001000110011101000000100001011211122222121222121112122121111212211212121222222112212221211111211211211111111111111", "positions_angstrom": [[4.09, 2.198, 10.022], [2.337, 7.84, 10.048], [6.757, 4.004, 13.53], [7.817, 4.798, 8.083], [8.258, 9.134, 10.268], [1.522, 1.25, 6.332], [5.402, 3.393, 7.826], [4.64, 0.647, 6.463], [1.519, 8.776, 12.485], [2.52, 8.545, 5.512], [4.262, 4.759, 9.85], [1.077, 5.396, 6.813], [4.413, 0.67, 9.549], [9.558, 6.74, 8.044], [8.636, 4.002, 6.926], [9.38, 0.917, 9.244], [6.241, 3.367, 14.956], [3.071, 0.876, 6.218], [10.462, 2.067, 8.685], [4.02, 9.38, 12.505], [-0.005, 7.185, 11.26], [7.524, 6.647, 9.878], [3.979, 3.722, 12.242], [7.572, 7.852, 11.015], [0.732, 4.015, 12.245], [1.055, 8.301, 10.97], [5.498, 9.54, 11.898], [1.106, 8.886, 6.229], [1.119, 3.757, 15.122], [4.436, 5.568, 5.831], [0.708, 10.421, 5.769], [0.389, 2.757, 10.086], [4.964, 9.688, 5.829], [10.241, 6.297, 6.625], [1.336, 2.779, 5.726], [0.777, 5.354, 15.316], [4.663, 3.486, 10.864], [9.356, 0.333, 11.983], [2.624, 9.776, 13.214], [9.372, 10.297, 10.451], [1.981, 1.393, 15.77], [8.778, 3.634, 11.846], [2.011, 4.146, 6.359], [0.41, 9.676, 10.337], [1.316, 8.785, 7.856], [4.153, 4.334, 8.31], [9.682, 5.014, 9.938], [5.995, 3.208, 6.302], [0.04, 7.7, 5.846], [4.352, 5.691, 7.452], [6.603, 9.756, 13.042], [1.918, 6.288, 14.599], [7.597, 3.036, 6.196], [9.241, 5.176, 5.957], [3.094, 10.217, 9.42], [10.184, 3.929, 11.035], [7.235, 3.23, 12.173], [9.753, 3.099, 7.668], [9.887, 5.608, 14.527], [5.626, 4.54, 5.437], [3.855, 8.33, 7.751], [4.02, 8.399, 6.121], [4.667, 7.1, 5.385], [5.421, 1.825, 5.697], [1.115, 1.322, 7.877], [5.428, 0.101, 10.66], [2.792, 3.655, 7.712], [5.012, 0.698, 8.047], [2.661, 8.774, 8.773], [3.067, 4.83, 5.317], [4.56, 3.177, 14.982], [8.626, 5.834, 9.012], [2.633, 3.482, 17.728], [2.212, 0.805, 12.88], [2.426, 1.79, 22.418], [10.42, 0.265, 16.804], [4.403, 9.546, 18.351], [4.201, 5.791, 16.608], [7.676, 8.188, 21.991], [2.424, 5.601, 20.896], [0.675, 8.189, 21.994], [0.676, 2.937, 21.993], [7.676, 6.715, 20.603], [0.661, 8.297, 16.739], [0.675, 9.439, 20.409], [0.694, 5.664, 16.888], [0.676, 1.466, 20.604], [5.926, 7.043, 22.417], [0.676, 4.189, 20.411], [4.093, 4.772, 18.245], [9.423, 9.482, 22.365], [9.267, 5.738, 18.762], [2.354, 5.915, 18.854], [6.294, 5.501, 18.682], [9.424, 1.79, 22.417], [7.752, 2.293, 18.199], [4.176, 8.188, 21.995], [7.674, 1.465, 20.603], [7.95, 4.147, 17.959], [5.925, 5.601, 20.895], [8.05, 7.406, 12.458], [9.488, 1.921, 14.416], [6.943, 4.302, 16.117], [5.926, 8.13, 11.104], [2.425, 7.041, 22.42], [5.762, 8.145, 18.411], [5.924, 0.352, 20.893], [9.425, 7.041, 22.419], [2.574, 9.301, 14.756], [7.651, 10.286, 16.546], [4.173, 4.187, 20.412], [9.135, 9.046, 16.519], [7.675, 9.438, 20.408], [0.495, 6.96, 18.305], [4.173, 9.438, 20.41], [5.897, 0.298, 18.864], [2.423, 9.483, 22.368], [2.424, 0.352, 20.894], [0.676, 6.716, 20.604], [9.425, 0.353, 20.892], [5.925, 1.792, 22.418], [5.924, 4.233, 22.37], [9.336, 8.313, 18.488], [4.515, 0.464, 16.734], [7.675, 2.937, 21.994], [4.175, 1.465, 20.605], [9.145, 9.286, 14.463], [4.175, 6.714, 20.607], [7.673, 4.188, 20.41], [2.422, 4.232, 22.37], [6.506, 1.208, 17.224], [9.426, 5.602, 20.895], [7.503, 7.37, 18.524], [7.862, 7.389, 16.568], [5.198, 7.373, 14.632], [1.851, 9.979, 16.688], [3.667, 2.275, 16.578], [9.425, 4.231, 22.367], [3.276, 8.464, 17.07], [3.53, 7.261, 15.467], [5.926, 9.483, 22.367], [8.111, 0.546, 13.743], [10.524, 2.145, 16.05], [4.175, 2.937, 21.995], [10.058, 7.482, 13.419], [0.911, 4.071, 18.353], [2.401, 2.974, 13.432], [6.796, 1.828, 15.142], [5.358, 6.487, 10.162], [6.28, 3.636, 10.915], [7.147, 1.678, 12.427], [9.775, 3.458, 17.257], [5.163, 3.012, 17.671], [6.779, 8.012, 13.935], [6.194, 6.256, 15.935], [9.678, 3.882, 13.664], [2.507, 0.031, 18.524], [0.709, 0.794, 11.791]]}, "run_times": ["melt and quench of 2 cells with the learned potential PET-MAD, 64 runs (158 atoms): 2,385 to 8,023 s each on 4 vCPUs (AMD EPYC, Intel Xeon).", "r²SCAN relaxation in VASP, 128 runs (158 atoms): 841 to 3,343 s each on 16 vCPUs (AMD EPYC, Intel Xeon).", "HSE06 single point in VASP, 4 runs (158 atoms): 1,158 to 1,667 s each on 16 vCPUs (AMD EPYC, Intel Xeon)."]}